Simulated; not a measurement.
{"conductor": "Nb3Al (A15)", "space_group": "Pm-3n (223)", "shape": "a free-standing (111) film with both faces ending in Al", "atoms_in_the_bare_cut's_repeat": "Al5Nb12", "nominal_thickness_nm_at_r²SCAN's_lattice": 0.64, "series": ["The (111) films of Nb3Al (A15) with both faces ending in Al", "Conductors' bare films of about 0.7 nm in thickness"], "about": "The ballistic conductance counts the channels that are open along the current, with the atoms at rest. It's the most that this perfect periodic structure could pass, with ideal contacts, and isn't a resistivity: a real line conducts far less once it's longer than a mean free path, and roughness can scatter its surface's states most.", "method": "Plane-wave PAW DFT in VASP, in r²SCAN, PBEsol, RPBE and PBEsol+SOC, at 450 eV, with the datasets Al and Nb_pv, about 15 Å of vacuum and no dipole correction. The structure is r²SCAN's, and in PBEsol and RPBE it's scaled evenly to that method's own bulk volume, without being relaxed again. PBEsol+SOC adds spin–orbit coupling to PBEsol's converged potential, without further self-consistency. The self-consistent run, which gives the work function, has a Gaussian smearing of 0.06 eV, and k-points that span 60 Å or more. In its fixed potential we took the bands and their slopes at 34 k-points in r²SCAN. Our own script then continued each level linearly across its cell of that mesh, found the chemical potential at 300 K, and averaged the number of open channels over the electrons' energies. The bulk's values are calculated likewise, along the same direction. The nominal thickness is that of a layer that holds the conductor's atoms at the bulk's mean volume for an atom. The excess energy is at 0 K, over as much of the bulk crystal as its atoms make, with the rest as Al metal. That is a lower bound, as the conductor may form a richer compound before it can stand beside that element. 1 fΩ m² is 10⁻¹⁵ Ω m², and one quantum is 77.5 µS.", "structure_found_by": "It's a flat cut through the crystal. It keeps r²SCAN's bulk lattice along its plane, in the shortest repeat. PBEsol relaxed all its atoms, both as cut and from a shaken start with no symmetry. The shaken one ended no lower, to within 6 meV, so r²SCAN then relaxed the other. Longer repeats and other packings weren't searched, so it needn't be the lowest form, and a real film might reconstruct or break up. r²SCAN's relaxation has 0.1 eV of smearing, and k-points that span 40 Å or more. With those it also tried a start with parallel moments and one with mixed signs. No moment of 0.1 μB stayed that lowers the cell by 3 meV, so the final runs start with no spin.", "tests": "Our sums gave free electrons' exact conductance within 1% in one, two and three dimensions, but they can miscount at a node or a small gap, usually upwards, unless the mesh there is very fine. Several metals' bulk conductances are within about 1% of those that a second code, our DFT code, gave by another method, and CoSi's and CuAl2's within 3%. A finer mesh moved most tested bulks' by at most about 1%. In seven films, of Cu, Ru, Mo, NiAl, MoP, CoSi and NbAs, a cutoff of 600 eV, 5 Å more vacuum, denser k-points or a finer mesh for the bands moved r²SCAN's conductance by at most 1.1%, its excess energy by 0.4% and its work function by 0.03 eV (0.7%). ", "lab_check": "The conductance hasn't been checked against measurements. The work functions missed our check, on 24 clean faces of ten elements, in films of 1.5 nm or more, against Derry, Kern and Worth's recommended values (as arXiv:1902.07811 quotes them). On average r²SCAN's were 0.28 eV (5.9%) off, PBEsol's 0.20 eV (4.2%) and RPBE's 0.41 eV (8.7%), mostly too low, where our mark was 5%. Their changes between faces were 38 to 43% off, against a mark of 35%, though about 89% had the right sign.", "results": {"r²SCAN": {"ballistic_conductance_along": {"[10-1]": {"in_quanta_of_2e2_over_h_per_nm_of_width": 3.41, "per_area_of_the_cross_section_per_fOhm_m2": 0.414, "the_bulk's_per_fOhm_m2": 1.0, "over_the_bulk's": 0.414, "quanta_with_the_chemical_potential_shifted_by_eV": {"-0.2": 3.61, "-0.1": 3.34, "+0.1": 2.42, "+0.2": 2.27}}, "[1-21]": {"in_quanta_of_2e2_over_h_per_nm_of_width": 3.39, "per_area_of_the_cross_section_per_fOhm_m2": 0.412, "the_bulk's_per_fOhm_m2": 1.01, "over_the_bulk's": 0.407, "quanta_with_the_chemical_potential_shifted_by_eV": {"-0.2": 3.6, "-0.1": 3.32, "+0.1": 2.44, "+0.2": 2.28}}}, "density_of_states_at_the_chemical_potential_per_eV_and_atom_of_the_conductor": 0.856, "the_bulk's_density_of_states": 1.75, "work_function_eV": 3.93, "excess_energy_eV_per_atom": 0.683, "excess_energy_per_nominal_surface_J_m2": 1.98}, "PBEsol": {"lengths_scaled_by": 0.9917, "ballistic_conductance_along": {"[10-1]": {"in_quanta_of_2e2_over_h_per_nm_of_width": 3.62, "per_area_of_the_cross_section_per_fOhm_m2": 0.443, "the_bulk's_per_fOhm_m2": 0.994, "over_the_bulk's": 0.446, "quanta_with_the_chemical_potential_shifted_by_eV": {"-0.2": 3.53, "-0.1": 3.45, "+0.1": 2.59, "+0.2": 2.28}}, "[1-21]": {"in_quanta_of_2e2_over_h_per_nm_of_width": 3.61, "per_area_of_the_cross_section_per_fOhm_m2": 0.442, "the_bulk's_per_fOhm_m2": 1.0, "over_the_bulk's": 0.441, "quanta_with_the_chemical_potential_shifted_by_eV": {"-0.2": 3.58, "-0.1": 3.45, "+0.1": 2.58, "+0.2": 2.23}}}, "density_of_states_at_the_chemical_potential_per_eV_and_atom_of_the_conductor": 0.984, "the_bulk's_density_of_states": 1.7, "work_function_eV": 3.99, "excess_energy_eV_per_atom": 0.713, "excess_energy_per_nominal_surface_J_m2": 2.1}, "RPBE": {"lengths_scaled_by": 1.0073, "ballistic_conductance_along": {"[10-1]": {"in_quanta_of_2e2_over_h_per_nm_of_width": 3.4, "per_area_of_the_cross_section_per_fOhm_m2": 0.41, "the_bulk's_per_fOhm_m2": 0.989, "over_the_bulk's": 0.414, "quanta_with_the_chemical_potential_shifted_by_eV": {"-0.2": 3.61, "-0.1": 3.37, "+0.1": 2.41, "+0.2": 2.38}}, "[1-21]": {"in_quanta_of_2e2_over_h_per_nm_of_width": 3.4, "per_area_of_the_cross_section_per_fOhm_m2": 0.409, "the_bulk's_per_fOhm_m2": 0.999, "over_the_bulk's": 0.409, "quanta_with_the_chemical_potential_shifted_by_eV": {"-0.2": 3.65, "-0.1": 3.32, "+0.1": 2.43, "+0.2": 2.34}}}, "density_of_states_at_the_chemical_potential_per_eV_and_atom_of_the_conductor": 0.966, "the_bulk's_density_of_states": 1.91, "work_function_eV": 3.79, "excess_energy_eV_per_atom": 0.601, "excess_energy_per_nominal_surface_J_m2": 1.72}, "PBEsol+SOC": {"lengths_scaled_by": 0.9917, "ballistic_conductance_along": {"[10-1]": {"in_quanta_of_2e2_over_h_per_nm_of_width": 3.6, "per_area_of_the_cross_section_per_fOhm_m2": 0.441, "the_bulk's_per_fOhm_m2": 0.935, "over_the_bulk's": 0.471, "quanta_with_the_chemical_potential_shifted_by_eV": {"-0.2": 3.46, "-0.1": 3.4, "+0.1": 2.51, "+0.2": 2.11}}, "[1-21]": {"in_quanta_of_2e2_over_h_per_nm_of_width": 3.59, "per_area_of_the_cross_section_per_fOhm_m2": 0.439, "the_bulk's_per_fOhm_m2": 0.942, "over_the_bulk's": 0.466, "quanta_with_the_chemical_potential_shifted_by_eV": {"-0.2": 3.51, "-0.1": 3.41, "+0.1": 2.49, "+0.2": 2.06}}}, "density_of_states_at_the_chemical_potential_per_eV_and_atom_of_the_conductor": 0.991, "the_bulk's_density_of_states": 1.67}}, "agreement_on_the_conductance_per_area": {"[10-1]": {"range_across_methods_as_percent_of_their_mean": 8, "it_is": "below the bulk's in every method"}, "[1-21]": {"range_across_methods_as_percent_of_their_mean": 8, "it_is": "below the bulk's in every method"}}, "inside_the_film": {"about": "In r²SCAN. The shares of the conductance along [10-1] weigh each state by its projections on the atoms' spheres, which favour d orbitals.", "layers": 9, "spacings_of_the_top_layers_in_the_bulk_and_here_A": [[0.751, 0.603], [0.751, 0.798], [0.751, 0.564]], "percent_of_the_conductance_by_layer_from_the_top": [["Al", 1.1], ["Nb3", 29.9], ["Al", 0.6], ["Nb3", 18.3], ["Al", 0.2], ["Nb3", 18.3], ["Al", 0.6], ["Nb3", 29.9], ["Al", 1.1]]}, "structure_in_r²SCAN": {"repeat_A": [[7.3608, 0.0, 0.0], [3.6804, 6.3746, 0.0]], "currents'_directions": {"[10-1]": [1.0, 0.0, 0.0], "[1-21]": [0.0, -1.0, 0.0]}, "atoms_A": [["Al", 7.361, 4.25, 7.77], ["Nb", 1.89, 1.912, 8.373], ["Nb", 4.76, 0.68, 8.373], ["Nb", 4.392, 3.782, 8.373], ["Al", 0.0, 0.0, 9.171], ["Nb", 9.293, 4.198, 9.735], ["Nb", 6.439, 5.949, 9.735], ["Nb", 6.35, 2.602, 9.735], ["Al", 3.68, 2.125, 10.5], ["Nb", 5.428, 0.051, 11.265], ["Nb", 4.602, 4.675, 11.265], ["Nb", 1.011, 1.648, 11.265], ["Al", 7.361, 4.25, 11.829], ["Nb", 5.471, 2.337, 12.627], ["Nb", 2.601, 3.569, 12.627], ["Nb", 2.969, 0.468, 12.627], ["Al", 0.0, 0.0, 13.23]]}, "run_times": ["r²SCAN relaxation of a bulk crystal, in VASP, 4 runs (1 to 8 atoms): 12 to 96 s each on 16 vCPUs (AMD EPYC).", "r²SCAN bands of a bulk crystal, in VASP (8 atoms): 322 s on 32 vCPUs (AMD EPYC).", "PBEsol relaxation of a bulk crystal, in VASP, 4 runs (1 to 8 atoms): 6 to 52 s each on 16 vCPUs (AMD EPYC).", "PBEsol bands of a bulk crystal, in VASP (8 atoms): 122 s on 32 vCPUs (Intel Xeon).", "RPBE relaxation of a bulk crystal, in VASP, 4 runs (1 to 8 atoms): 6 to 53 s each on 16 vCPUs (AMD EPYC).", "RPBE bands of a bulk crystal, in VASP (8 atoms): 113 s on 32 vCPUs (AMD EPYC).", "PBEsol bands with spin–orbit coupling of a bulk crystal, in VASP (8 atoms): 656 s on 32 vCPUs (AMD EPYC).", "PBEsol relaxation of a film, in VASP, 2 runs (17 atoms): 383 to 828 s each on 32 vCPUs (AMD EPYC).", "r²SCAN relaxation of a film, in VASP (17 atoms): 709 s on 32 vCPUs (AMD EPYC).", "r²SCAN single point of a film, in VASP, 2 runs (17 atoms): 1,511 to 1,522 s each on 32 vCPUs (AMD EPYC).", "r²SCAN bands of a film, in VASP (17 atoms): 2,045 s on 32 vCPUs (Intel Xeon).", "r²SCAN single point of a bulk crystal, in VASP, 2 runs (1 to 8 atoms): 20 to 337 s each on 16 vCPUs (AMD EPYC).", "PBEsol bands of a film, in VASP (17 atoms): 611 s on 32 vCPUs (AMD EPYC).", "PBEsol single point of a bulk crystal, in VASP, 2 runs (1 to 8 atoms): 5 to 122 s each on 16 vCPUs (AMD EPYC, Intel Xeon).", "RPBE bands of a film, in VASP (17 atoms): 853 s on 32 vCPUs (AMD EPYC).", "RPBE single point of a bulk crystal, in VASP, 2 runs (1 to 8 atoms): 37 to 182 s each on 16 vCPUs (AMD EPYC).", "PBEsol bands with spin–orbit coupling of a film, in VASP (17 atoms): 1,932 s on 32 vCPUs (AMD EPYC)."]}